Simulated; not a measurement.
{"formula": "Ba7Mn(BO3)6", "space_group": "R-3", "property": "magnetic ground state among collinear orders", "method": {"name": "r²SCAN+U (U = 1.7 eV on Mn)", "program": "dft", "known_error": "On oxides and halides with a U in our tests, it told rightly whether a magnet has a net moment or is an antiferromagnet in 158 of 184, missed measured ordered moments by 0.3 μB on average, and gave an order to 10 of 11 that really have none. Its competing phases and elements may have used one too. Put on one zero, their energies agreed within 0.13 meV per atom in nine of ten, but about one magnetic run in fifty ended in another state."}, "notes": ["The moments are spins alone, and a site's is that within a sphere whose radius is about 0.4 of its atom's shortest bond.", "In our tests on oxides, the gap in r²SCAN with a U missed measured ones by 0.5 eV on average, and was about as often too wide as too narrow."], "caution": "Some of these results are doubtful; see the notes after them.", "values": {"magnetic_order": "ferromagnetic", "kind_of_order_is_decided_in_this_method": false, "net_moment_μB_per_formula_unit": 3.0, "magnetisation_T": 0.075, "site_moments_μB": {"Mn": 2.77}, "list_of_orders": [{"order": "spins opposed in all of the Mn–Mn pairs at 8.16 Å", "energy_meV_per_magnetic_atom": 0.0}, {"order": "parallel spins", "energy_meV_per_magnetic_atom": 0}, {"order": "spins opposed in 2/3 of the Mn–Mn pairs at 8.16 Å", "energy_meV_per_magnetic_atom": 0.1}, {"order": "spins opposed in 1/3 of the Mn–Mn pairs at 8.16 Å", "energy_meV_per_magnetic_atom": 0.1}]}, "structure": {"cell": {"a": 13.011, "c": 9.526}, "sites": [["Ba", "3a", 0, 0, 0], ["Ba", "18f", 0.0382, 0.4705, 0.2987], ["Mn", "3b", 0, 0, 0.5], ["B", "18f", 0.0584, 0.1866, 0.2556], ["O", "18f", 0.0106, 0.254, 0.2118], ["O", "18f", 0.0303, 0.1395, 0.3934], ["O", "18f", 0.034, 0.8637, 0.1759]], "relaxed_in": "r²SCAN+U (U = 1.7 eV on Mn)", "starting_structure": "a guess, made by putting other elements into another crystal's structure, and relaxing or resizing it with learned potentials"}, "ground_state": {"method": "r²SCAN+U", "program": "dft", "energy_above_hull_meV_per_atom": 3}, "notes_on_the_results": {"notes": ["By their coarse meshes of k-points, the list's energies can be several meV off.", "The magnetic order is undecided, since the lowest states are too close to rank with confidence. One of them has opposed spins and no net moment, and the values are for another. The spins lie 8.2 Å or more apart and hardly couple, so they would be paramagnetic at all but the lowest temperatures.", "This is the lowest state found from five collinear starts. The list's distances and energies, per Mn, are from rougher runs with fewer k-points, on the structure relaxed from parallel spins. With the full k-points, and relaxed only where that promised a gain, the best other state lies within 0.1 meV per Mn of it. The list leaves out the state without moments, which lies at +3437."]}}